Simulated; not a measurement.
{"formula": "Ta2PtC", "space_group": "R-3m", "property": "plasma frequency and Fermi velocity", "method": {"name": "r²SCAN", "program": "The DFT code and BoltzTraP2 26.3.1", "known_error": "In our tests on 28 metals, its plasma frequencies missed the measured ones by 13% in the median and were mostly too high, most of all in the magnets Fe and FeSn, at 1.7 and 2.6 times the measured."}, "notes": ["BoltzTraP2 interpolated the bands from 438 irreducible k-points. The sums over the Fermi surface are at 300 K, without spin–orbit coupling. The plasma frequency is Drude's, unscreened. All electrons are taken to have one mean free path λ, which isn't calculated. Correlations that make electrons heavier are left out."], "values": {"plasma_frequency_eV": 5.39, "rms_fermi_velocity_1e5_m_per_s": 4.99, "resistivity_times_mean_free_path_1e-16_ohm_m2": 9.58, "lowest_plasma_frequency_eV": 3.16, "highest_plasma_frequency_eV": 6.21, "resistivity_times_mean_free_path_along_best_axis_1e-16_ohm_m2": 7.31, "resistivity_times_mean_free_path_along_worst_axis_1e-16_ohm_m2": 25.3}, "structure": {"cell": {"a": 3.087, "c": 20.611}, "sites": [["Ta", "6c", 0, 0, 0.2264], ["Pt", "3a", 0, 0, 0], ["C", "3b", 0, 0, 0.5]], "relaxed_in": "r²SCAN", "starting_structure": "a calculated one from the Alexandria database"}, "ground_state": {"method": "r²SCAN", "program": "dft", "energy_above_hull_meV_per_atom": 102, "magnetic_order": "none"}, "notes_on_the_results": {"notes": ["The plasma frequency is 6.21 eV in the ab plane and 3.16 along c, with a root mean square of 5.39. On their own k-mesh, these sums have 0.63 states per eV and atom at the Fermi level.", "The resistivity times λ is 7.31 × 10⁻¹⁶ Ω m² in the ab plane and 25.3 along c, with a harmonic mean of 9.58."]}, "run_times": {"this_property": ["r²SCAN single point with band energies, 3 runs (4 atoms, 800 k-points): from 7 s (bands at 144 k-points) to 13 s (bands at 320 k-points) on 4 vCPUs (AMD EPYC), summing to 32 s.", "BoltzTraP2, band interpolation and Boltzmann transport, 2 runs (4 atoms, 4 bands): 13 s (144 irreducible k-points) and 13 s (438 irreducible k-points) on 4 vCPUs (AMD EPYC).", "Together these used 3.9 vCPU-minutes."]}}